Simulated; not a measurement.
{"formula": "La3S4", "space_group": "I-43d", "property": "the thermal expansion, the Grüneisen parameter, and the volume and bulk modulus when warm", "method": {"name": "quasi-harmonic phonons, starting from the crystal as relaxed in r²SCAN", "program": "The DFT code; the learned potential PET-MAD; the learned potential PET-OMat", "settings": {"functional": "r2SCAN", "axes": false}, "run_in": "r²SCAN", "by_quantity": ["bulk modulus: r²SCAN, Reuss's bound at 300 K", "Grüneisen parameter, linear thermal expansion: r²SCAN, quasi-harmonic to first order, at 300 K", "heat capacity: r²SCAN, quasi-harmonic to first order, at constant pressure, with the electrons' part, if any, at 300 K", "mean linear thermal expansion: r²SCAN, quasi-harmonic to first order"], "in_general": "Phonons at a few wavevectors are calculated with the crystal pulled and pushed, after relaxing it in the chosen functional. Grüneisen's relation gives the expansion, at the volume of 0 K. Further anharmonicity and magnetic disorder are left out. For 50 simple crystals at 300 K, PBEsol and r²SCAN were typically 5–10% off measurement, and one time in ten a quarter off (Adachi, 2009; Corruccini and Gniewek, 1961; others). The DFT code gives the forces and stresses. Our own scripts take the compliance and the phonons by finite differences, and sum over the modes. Learned potentials, on structures that they relaxed, usually guide the choice of wavevectors and swelling.", "caveats": ["Learned potentials only chose its wavevectors and screened its stability.", "Here the full approximation takes each frequency as a straight line in the strain. In our test on seven cubic crystals, a fifth to a third of its rise over the first-order value came from that simplification.", "This first-order formula was chosen here over the full quasi-harmonic one because it matched measured expansions better, and this crystal may have been among those compared."]}, "notes": ["In DFT the crystal is stable at the wavevectors that were calculated, near the volume that zero-point motion gives it, and hasn't been tested elsewhere. The electrons are smeared by 0.25 eV, which can hide an instability that comes from states near the Fermi level. The crystal is stable throughout the zone in the learned potentials PET-MAD and PET-OMat, on structures that the potentials relaxed and DFT didn't. Left out are defects, melting and other changes of phase, and any anharmonicity beyond the modes' shift with strain."], "caution": "Some of these results are doubtful; see the notes after them.", "structure": {"cell": {"a": 8.758}, "sites": [["La", "12a", 0.375, 0, 0.25], ["S", "16c", 0.0746, 0.0746, 0.0746]], "relaxed_in": "r²SCAN", "starting_structure": "a measured one from the Crystallography Open Database"}, "values": {"mean_linear_thermal_expansion_at_300_K_by_r²SCAN_in_10⁻⁶/K": 16.0, "mean_linear_thermal_expansion_from_300_to_1000_K_by_r²SCAN_in_10⁻⁶/K": 16.7, "mean_Grüneisen_parameter_at_300_K_by_r²SCAN": 2.19, "thermal_pressure_coefficient_at_300_K_by_r²SCAN_in_MPa/K": 3.64, "Reuss_bulk_modulus_at_300_K_by_r²SCAN_in_GPa": "72.6 (and 77.5 at 0 K without vibrations)", "heat_capacity_at_constant_pressure_at_300_K_by_r²SCAN_in_J/(K·mol_of_atoms)": 24.9, "volume_at_300_K_with_vibrations_by_r²SCAN_in_Å³_per_atom": "24.36 (and 23.99 without them)", "mean_linear_thermal_expansion_at_300_K_in_the_full_quasi-harmonic_approximation_by_r²SCAN_in_10⁻⁶/K": 17.8, "share_of_the_positive_part_of_the_expansion_at_300_K_that_modes_with_a_negative_Grüneisen_parameter_cancel_by_r²SCAN_in_%": 0}, "notes_on_the_results": {"notes": ["Thermal expansion, quasi-harmonic to first order, in the DFT code with r²SCAN. The phonons are frozen waves at one special wavevector, in a supercell of 28 atoms, with the crystal pulled and pushed by up to 0.8%. The wavevectors were chosen by the learned potentials PET-MAD and PET-OMat, which give 13.2 and 17.7 × 10⁻⁶/K for the mean coefficient, on structures that the potentials relaxed and DFT didn't. In our tests such a set typically missed a denser one's mean coefficient by 1%, and one time in ten by 4%.", "At 300 K the mean linear coefficient is 16.0 × 10⁻⁶/K. The mean coefficient is 11.7 at 100 K, 15.1 at 200 K, 16.3 at 400 K, 16.6 at 500 K, 16.8 at 700 K and 17.1 at 1000 K, and averages 16.7 from 300 to 1000 K. By 1300 K its mean length has changed by over 1.7%, beyond which this first-order theory isn't trusted. At face value, and if the crystal stays solid, it gives 17.3 at 1300 K. The modes and the stiffness are kept as at 0 K, so a real crystal's coefficient usually rises further when hot.", "At 300 K the coefficient is the mean Grüneisen parameter, 2.19, times the heat capacity, 1.66 J/(K cm³), over three times the bulk modulus, 75.9 GPa by Reuss's bound, all at the volume that zero-point motion gives at 0 K. The first two multiply to the thermal pressure coefficient, by which the pressure rises at fixed volume: 3.64 MPa/K. The full quasi-harmonic approximation, which lets the crystal soften as it swells, gives 17.8 × 10⁻⁶/K, which is no surer. Here the full approximation takes each frequency as a straight line in the strain. In our test on seven cubic crystals, a fifth to a third of its rise over the first-order value came from that simplification.", "The lowest third of the modes, at 78 cm⁻¹ on average and with 92% of their kinetic energy on La, have a Grüneisen parameter of 2.84, and add 7.0 × 10⁻⁶/K to the mean coefficient. For the middle third (157 cm⁻¹ on average, 67% on S, which may mix unlike modes) those are 2.06 and 4.9, and for the highest (234 cm⁻¹, 97% on S) 1.68 and 3.8. In our test, a finer set of wavevectors typically moved such a parameter by under 0.1, but by up to 0.4, and a frequency by up to 6%. The electrons add 0.2 × 10⁻⁶/K to the mean coefficient. No mode at these wavevectors has a negative Grüneisen parameter.", "Zero-point motion changes the static crystal's volume by +0.50%, and warming to 300 K by a further +1.07%, which makes 24.36 Å³ per atom. That takes the bulk modulus from the static crystal's 77.5 GPa to 72.6. The heat capacity at 300 K is 24.1 J/(K·mol of atoms) at constant volume, and 24.9 at constant pressure. Of each, 0.5 is the electrons'.", "The calculated modes' frequencies follow, in cm⁻¹ at the volume of 0 K, with each one's Grüneisen parameter under an even pressure in brackets. At N: 2 × 52 (3.86), 2 × 65 (3.08), 2 × 70 (4.53), 2 × 78 (3.00), 2 × 86 (2.18), 2 × 94 (1.64), 2 × 102 (1.57), 2 × 107 (1.56), 2 × 115 (2.02), 2 × 164 (2.10), 2 × 170 (2.21), 2 × 177 (2.33), 2 × 181 (2.00), 2 × 186 (2.25), 2 × 198 (2.15), 2 × 216 (1.77), 2 × 232 (1.62), 2 × 240 (1.64), 2 × 242 (1.54), 2 × 249 (1.53), 2 × 263 (1.46)."], "on_the_method": {"caveats": ["The wavevectors were chosen by the learned potentials PET-MAD and PET-OMat, which give 13.2 and 17.7 × 10⁻⁶/K for the mean coefficient, on structures that the potentials relaxed and DFT didn't. In our tests such a set typically missed a denser one's mean coefficient by 1%, and one time in ten by 4%.", "For the middle third (157 cm⁻¹ on average, 67% on S, which may mix unlike modes) those are 2.06 and 4.9, and for the highest (234 cm⁻¹, 97% on S) 1.68 and 3.8. In our test, a finer set of wavevectors typically moved such a parameter by under 0.1, but by up to 0.4, and a frequency by up to 6%."]}}, "run_times": {"this_calculation": ["The learned potential PET-MAD, relaxation, and quasi-harmonic phonons in supercells (14-atom unit cell): 1.9 min on 4 vCPUs (AMD EPYC).", "The learned potential PET-OMat, relaxation, and quasi-harmonic phonons in supercells (14-atom unit cell): 90 s on 4 vCPUs (AMD EPYC).", "r²SCAN single point, 8 runs (14 atoms, 5×5×5 k-mesh): 18 to 21 s each on 4 vCPUs (Intel Xeon), summing to 2.5 min.", "r²SCAN single point, 22 runs (28 atoms, 48 k-points): 24 to 85 s each on 16 vCPUs, summing to 14 min.", "Together these used 4.2 vCPU-hours."]}}